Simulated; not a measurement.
{"formula": "La2MnNi3P4", "space_group": "P-4m2", "property": "electric field gradients and quadrupole couplings", "method": {"name": "r²SCAN", "program": "our DFT code", "known_error": "In our tests on 74 crystals, none a known magnet or with a U, 83 quadrupole couplings lay typically 10% from the measured ones, but small ones can be far off, and in four salts with nearly degenerate d orbitals Fe's Mössbauer splittings were mostly 1.6 to 3 times too large."}, "notes": ["The gradients are for atoms at rest. Vzz is the tensor's principal value of largest size. A coupling is the size of eQVzz/h, for the isotope's tabulated quadrupole moment Q (Stone, IAEA, INDC(NDS)-0833, 2021). A site's number counts its element's sites in the structure's order.", "The gradients are those of the magnetic state, whose order, uneven filling of the orbitals or slight distortion can give a site a gradient or an asymmetry that the structure's symmetry forbids. Where it makes a site's atoms differ, the largest is given. An NQR line leaves out the hyperfine field of that order, which would split it.", "The remaining notes are on the crystal's structure and ground state.", "r²SCAN can give a metal moments that are too large, or that the real one lacks, and can choose the wrong order."], "caution": "Some of these results are doubtful; see the notes after them.", "values": {"sites": {"La": {"Vzz_1e21_V_per_m2": -0.52, "asymmetry": 0.98, "isotope": "139La", "quadrupole_coupling_size_MHz": 2.61, "highest_NQR_line_MHz": 0.501}, "Mn": {"Vzz_1e21_V_per_m2": 0.73, "asymmetry": 0.0, "Vzz_axis": "along c", "isotope": "55Mn", "quadrupole_coupling_size_MHz": 5.85, "highest_NQR_line_MHz": 1.75}, "Ni1": {"Vzz_1e21_V_per_m2": -0.48, "asymmetry": 0.0, "isotope": "61Ni", "quadrupole_coupling_size_MHz": 1.9, "highest_NQR_line_MHz": 0.949}, "Ni2": {"Vzz_1e21_V_per_m2": 0.85, "asymmetry": 0.79, "isotope": "61Ni", "quadrupole_coupling_size_MHz": 3.32, "highest_NQR_line_MHz": 1.82}, "P1": {"Vzz_1e21_V_per_m2": -5.29, "asymmetry": 0.0}, "P2": {"Vzz_1e21_V_per_m2": -5.92, "asymmetry": 0.0}, "P3": {"Vzz_1e21_V_per_m2": -2.39, "asymmetry": 0.66}}}, "structure": {"cell": {"a": 4.119, "c": 9.434}, "sites": [["La", "2g", 0, 0.5, 0.26], ["Mn", "1a", 0, 0, 0], ["Ni", "1b", 0.5, 0.5, 0], ["Ni", "2g", 0, 0.5, 0.6042], ["P", "1c", 0.5, 0.5, 0.5], ["P", "1d", 0, 0, 0.5], ["P", "2g", 0, 0.5, 0.864]], "relaxed_in": "r²SCAN", "starting_structure": "a calculated one from the Alexandria database"}, "ground_state": {"method": "r²SCAN", "program": "our DFT code", "energy_above_hull_meV_per_atom": 38, "magnetic_order": "antiferromagnetic"}, "notes_on_the_results": {"notes": ["By Löwdin's projections, Mn's d orbitals hold 5.67 electrons, and dxy + dx²−y² − (dxz + dyz)/2 − dz² is −0.03, with z along the axis of Vzz. These counts move charge from anions to cations, so they compare only between sites with like neighbours, and to about 0.03 electron. A positive imbalance makes Vzz more positive, but uneven p orbitals, which aren't counted, often outweigh it.", "The gradient at Ni1 and Ni2 is less sure than the known error says. In our repeats of gradients over 0.3 × 10²¹ V/m² that passed our other checks, our DFT code's and VASP's sizes differed by over a quarter at 17 of 48 sites of Ni and 12 of 44 of Ir, against 4% of all others.", "At La, Ni1, Ni2, P1, P2 and P3, a coarser mesh of k-points may change the gradient by up to a quarter, or by 0.04 × 10²¹ V/m² where it is small.", "Where the asymmetry is near 1, Vzz's sign and axis say little."]}, "run_times": {"this_property": ["Our DFT code, r²SCAN single point with electric field gradients, 2 runs (20 atoms, spin-polarised): 56 s (288 k-points) and 83 s (576 k-points) on 16 vCPUs (AMD EPYC).", "Our DFT code, r²SCAN single point (20 atoms, 288 k-points, spin-polarised): 86 s on 16 vCPUs (AMD EPYC).", "Together these used 60 vCPU-minutes."]}}